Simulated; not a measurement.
{"formula": "Ba3MgNb2O9", "space_group": "P-3m1", "property": "point defect", "of": {"defect": "Li on Mg's site"}, "method": {"name": "r²SCAN supercell at one k-point, searched from several starting structures in PBEsol, corrected for its size, and set against HSE06's band edges", "program": "VASP 6.6.1, with our DFT code for the band edges and the permittivity, and pydefect 0.10.1 for the correction", "known_error": "Twenty-four acceptors' levels were 0.26 eV from measured ones on average, and mostly too deep; formation energies were 0.5 eV off for Schottky and Frenkel pairs, nearly all in halides, and a like calculation of neutral oxygen vacancies was 0.8 eV off."}, "notes": ["Charges from +3 to −1 were calculated, in a supercell of 90 atoms whose images lie 10.0 Å apart. There, at one mean-value k-point, away from Γ, VASP relaxed 13 defect structures with PBEsol, and then, with r²SCAN, the best at each charge that the defect held. A relaxation stops, often at its first step in the second functional, once it is predicted to gain under 4 meV more in the first or 8 meV in the second, and that gain is counted. One that runs out of steps may have up to 50 meV left. The size correction (after Kumagai and Oba) uses a static permittivity of 27 to 45 by axis.", "Only the nearest neighbours are listed, so longer bonds may be left out. In such a compound of Nb, HSE06's gap may be too wide as well as too narrow, and the levels' depths err with it. The edges' error also passes into the formation energies of charged states, and of those with a shallow or localised carrier.", "The remaining notes are on the crystal's structure and ground state.", "In a wide-gap oxide of Ti, V, Nb, Ta, Mo or W, the gap in r²SCAN is typically 0 to 15% below the measured edge of absorption, by our tests."], "caution": "Some of these results are doubtful; see the notes after them.", "values": {"host_band_gap_eV": 4.27, "stable_charges": null, "transition_levels": [{"charges": "+2/+1", "above_valence_band_eV": null, "below_conduction_band_eV": null}, {"charges": "+1/-1", "above_valence_band_eV": null, "below_conduction_band_eV": null}], "formation_energy_with_fermi_level_at_valence_band_top_eV": {"+2": -0.32, "+1": null, "-1": 1.92}, "formation_energy_with_fermi_level_in_mid_gap_eV": -0.22, "growth_for_these_energies": {"favours_the_defect": "most", "chemical_potentials_from_elements_at_0_K_eV": {"Li": -2.42, "Mg": -5.27}, "in_equilibrium_with": ["O₂ gas at 1000 K and 1 bar", "solid Li₂O from the Materials Project", "solid LiBa₃NbO₆ (structure by analogy)", "solid LiBa₄Nb₃O₁₂ from the Materials Project"]}, "unpaired_electrons": {"+2": 1, "+1": 0, "-1": 0}}, "structure": {"cell": {"a": 5.785, "c": 7.1}, "sites": [["Ba", "1a", 0, 0, 0], ["Ba", "2d", "1/3", "2/3", 0.3331], ["Mg", "1b", 0, 0, 0.5], ["Nb", "2d", "1/3", "2/3", 0.8212], ["O", "3e", 0.5, 0, 0], ["O", "6i", 0.1718, 0.8282, 0.6745]], "relaxed_in": "r²SCAN", "starting_structure": "a measured one from the Crystallography Open Database"}, "ground_state": {"method": "r²SCAN", "program": "our DFT code", "energy_above_hull_meV_per_atom": 0, "magnetic_order": "none"}, "notes_on_the_results": {"notes": ["Aligned by the mean electrostatic potential, HSE06's valence-band top lies 0.74 eV below r²SCAN's, and its conduction-band bottom 0.30 eV above r²SCAN's, whose gap is 3.24 eV with the supercell's settings. Unless it is said below, a deep level stays put while those edges move, so its depth changes by that edge's shift.", "At a charge of −1, it has 6 O at 2.10 to 2.20 Å, where Mg had 6 O at 2.12 Å. At a charge of +2, with one unpaired electron and 83% of the atoms' spin on two O, it has 5 O at 1.88 to 2.27 Å, where Mg had 6 O at 2.12 Å (of which 1 O is now 2.39 Å away), and lies 0.5 Å off the site, and one O atom has moved 1.5 Å off its site.", "At a charge of +1 it or the atoms near it can rearrange, but the best such structure that was found misses being stable by 0.61 eV where it comes nearest: it has 6 O at 1.95 to 2.24 Å, where Mg had 6 O at 2.12 Å, and 2 O atoms have moved 0.7 Å off their sites.", "The following capture's numbers are only for information, and aren't settled, since one of its two states is never stable. At a charge of 0 the defect can capture an electron from the conduction-band bottom, which frees 3.71 eV. The atoms then move, by 2.7 amu^½ Å in mass-weighted distance, and give 1.28 eV to phonons, so the emission peaks at 2.44 eV. Of that relaxation, 0.31 eV is the correction for the cell's size, mostly for the ions' polarisation beyond it. The motion and its forces are only those within the cell. By the forces that set off that motion, the phonons' mean energy is 53 meV, and so the Huang–Rhys factor is 24. That makes the band 0.61 eV wide at half its height in the cold, and 0.70 eV at 300 K. The two states' parabolas cross 1.2 eV up, which is the classical barrier to capture without light. Any error in HSE06's gap passes into these energies. This capture is at the level (0/−1), 0.56 eV above the valence-band top and 3.71 eV below the conduction-band bottom. That isn't among the levels above, since the state at a charge of 0 misses being stable by 0.19 eV where it comes nearest. In that state the hole traps itself. 63% of its orbital is on one O, with 22% on another O nearby. The first O's bond to Nb, of 1.91 Å, lengthens by 0.16 Å, its bond to Li, of 2.10 Å, lengthens by 0.10 Å, and its 4 bonds to Ba, of 2.83 to 2.89 Å, change by between −0.06 and +0.14 Å.", "The closed shell at a charge of +1 came out unstable beside a stable open one, from whose structure it wasn't started. So a lower form or spin of it may have been missed, and its energy and levels aren't settled.", "These numbers aren't settled, and are only for information. The charges that came out stable are +2 and −1. With the Fermi level at the valence-band top, the formation energy came out at 1.04 eV at a charge of +1. Counted from the valence-band top, the runs put the level (+2/−1) at 0.75 eV.", "With the Fermi level at the valence-band top, the formation energy is 1.36 eV at a charge of 0. By these runs that charge is never stable.", "O₂ is taken as no richer than at 1000 K and 1 bar, and all else is at 0 K. With the Fermi level less than 0.16 eV above the valence-band top, or less than 2.35 eV below the conduction-band bottom, its energy is below zero, so it would form until it had pushed the Fermi level back."]}, "run_times": {"this_property": ["Our DFT code, r²SCAN single point (15 atoms, 4×4×4 k-mesh): 8 s on 4 vCPUs (AMD EPYC).", "Our DFT code, HSE06 single point with band energies (15 atoms, 36 k-points, bands at 2 k-points): 39 s on 16 vCPUs (AMD EPYC).", "Our DFT code, r²SCAN single point with band energies (15 atoms, 100 k-points, bands at 4 k-points): 9 s on 4 vCPUs (AMD EPYC).", "Our DFT code, r²SCAN DFPT Γ-point phonons, permittivity and Born charges with their ground state (15 atoms, 4×4×4 k-mesh, further k-points of its own for the field's response): 44 s on 16 vCPUs (Intel Xeon).", "pydefect, finite-size charge corrections, 18 runs: 2 to 3 s each on 4 vCPUs, summing to 43 s.", "Its runs, timed or not, include those on the perfect crystal, and any on an element, but not those behind its hull of competing phases."]}}